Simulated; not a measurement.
{"formula": "Mg3Pd2As2", "space_group": "Pbcm", "property": "Bader charges", "method": {"name": "r²SCAN, with Bader's analysis of the density", "program": "our DFT code", "known_error": "In our tests on over 100 crystals, our DFT code's and VASP's mean charges of an element differed by 0.01 e in the median, and by about 0.3 e at most, in perchlorates, where our DFT code's match a calculation with all the electrons."}, "notes": ["Sites are numbered by element in the order of the structure's list, and are given only where an element's atoms differ by 0.05 e or more.", "A Bader charge is not an oxidation state: in a salt it's usually smaller, and in an alloy it also counts how the atoms share the space.", "Our own script averages the atoms' charges, and gives any maximum of the density on a bond between two like atoms of a non-metal or metalloid to those atoms.", "Electrons between the atoms, as in an electride, count as an atom's unless the density has a maximum there."], "structure": {"cell": {"a": 5.32, "b": 7.112, "c": 12.987}, "sites": [["Mg", "4d", 0.1322, 0.2146, 0.25], ["Mg", "8e", 0.3731, 0.5806, 0.1074], ["Pd", "8e", 0.097, 0.5847, 0.592], ["As", "4c", 0.2522, 0.25, 0], ["As", "4d", 0.3687, 0.866, 0.25]], "relaxed_in": "r²SCAN", "starting_structure": "a calculated one from the Alexandria database"}, "values": {"mean_charges_e": {"Mg": 1.62, "Pd": -0.98, "As": -1.45}, "charges_of_unlike_sites_e": {"As1": -1.17, "As2": -1.73}, "mean_basin_volumes_Å3": {"Mg": 6.2, "Pd": 24.1, "As": 28.0}}, "ground_state": {"method": "r²SCAN", "program": "our DFT code", "energy_above_hull_meV_per_atom": 69, "magnetic_order": "none"}, "run_times": {"this_property": ["Our DFT code, r²SCAN single point with Bader charges (28 atoms, 192 k-points): 68 s on 16 vCPUs (Intel Xeon)."]}}